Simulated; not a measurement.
{"formula": "Ca2Au3", "space_group": "Cmcm", "property": "plasma frequency and Fermi velocity", "method": {"name": "r²SCAN", "program": "The DFT code and BoltzTraP2 26.3.1", "known_error": "In our tests on 28 metals, its plasma frequencies missed the measured ones by 13% in the median and were mostly too high, most of all in the magnets Fe and FeSn, at 1.7 and 2.6 times the measured."}, "notes": ["BoltzTraP2 interpolated the bands from 1152 irreducible k-points. The sums over the Fermi surface are at 300 K, without spin–orbit coupling. The plasma frequency is Drude's, unscreened. All electrons are taken to have one mean free path λ, which isn't calculated. Correlations that make electrons heavier are left out."], "structure": {"cell": {"a": 3.79, "b": 28.437, "c": 4.454}, "sites": [["Ca", "4c", 0, 0.0711, 0.25], ["Ca", "4c", 0, 0.7932, 0.25], ["Au", "4c", 0, 0.3781, 0.25], ["Au", "4c", 0, 0.473, 0.25], ["Au", "4c", 0, 0.6831, 0.25]], "relaxed_in": "r²SCAN", "starting_structure": "a calculated one from the Alexandria database"}, "values": {"plasma_frequency_eV": 4.44, "rms_fermi_velocity_1e5_m_per_s": 6.96, "resistivity_times_mean_free_path_1e-16_ohm_m2": 18.5, "lowest_plasma_frequency_eV": 4.06, "highest_plasma_frequency_eV": 4.8, "resistivity_times_mean_free_path_along_best_axis_1e-16_ohm_m2": 16.3, "resistivity_times_mean_free_path_along_worst_axis_1e-16_ohm_m2": 21.8}, "ground_state": {"method": "r²SCAN", "program": "dft", "energy_above_hull_meV_per_atom": 29, "magnetic_order": "none"}, "notes_on_the_results": {"notes": ["The plasma frequency is 4.80 eV along c, 4.42 along b and 4.06 along a, with a root mean square of 4.44. On their own k-mesh, these sums have 0.37 states per eV and atom at the Fermi level.", "The resistivity times λ is 16.3 × 10⁻¹⁶ Ω m² along c, 18.1 along b and 21.8 along a, with a harmonic mean of 18.5.", "The remaining notes are on the crystal's structure and ground state.", "Another structure of this formula, one from Alexandria in space group Immm, lies 17 meV per atom below the crystal."]}, "run_times": {"this_property": ["r²SCAN single point with band energies, 8 runs (10 atoms, 336 k-points): from 16 s (bands at 85 k-points) to 37 s (bands at 468 k-points) on 16 vCPUs (Intel Xeon), summing to 3.9 min.", "BoltzTraP2, band interpolation and Boltzmann transport, 4 runs (10 atoms, 5 bands): from 6 s (179 irreducible k-points) to 11 s (1,152 irreducible k-points) on 4 vCPUs (AMD EPYC), summing to 33 s.", "Together these used 64 vCPU-minutes."]}}